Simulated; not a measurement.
{"material": "an amorphous solid of 24.7% Li₂O, 75.3% B₂O₃ by moles", "nominal_atomic_percent": {"B": 33.42, "Li": 10.96, "O": 55.61}, "how_its_cells_were_made": "The learned potential PET-MAD-S 1.6 cooled 6 melts of about 99 atoms (starting temperature 2300 to 3000 K) at 65 to 82 K/ps, with its pressure corrected to DFT's, to 45% of their starting temperature, and then to 300 K in a few ps. VASP, in r²SCAN+rVV10 without spin, then relaxed each glass's atoms and volume at 0 K. Springs kept the hot anions from pairing. So fast a quench leaves more disorder than a real glass has, and the composition may really crystallise or unmix.", "cell": "Number 3 of 6. One cell's values scatter about the glass's.", "atoms_in_the_cell": {"B": 33, "Li": 11, "O": 55}, "structure": {"method": "A learned potential's quench, last relaxed in r²SCAN+rVV10 by our DFT code.", "cubic_cell_side_angstrom": 10.081, "positions_angstrom": {"B": [[6.82, 1.18, 6.47], [8.11, 0.03, 2.38], [9.62, 1.4, 3.64], [2.36, 2.43, 0.68], [1.4, 5.59, 4.63], [2.66, 6.04, 0.09], [0.69, 5.2, 8.71], [3.1, 4.41, 1.85], [4.9, 4.72, 6.38], [9.74, 9.2, 8.43], [2.65, 8.59, 0.35], [4.78, 2.69, 9.79], [7.89, 3.05, 2.59], [5.49, 3.5, 1.98], [7.95, 0.01, 4.73], [2.22, 1.3, 7.05], [4.7, 1.98, 7.45], [7.7, 6.12, 2.61], [5.53, 7.05, 3.21], [4.8, 7.84, 6.76], [8.47, 6.11, 8.83], [4.37, 8.48, 4.54], [6.3, 9.65, 0.71], [0.67, 4.13, 6.43], [4.49, 9.02, 2.13], [7.99, 4.51, 0.66], [3.3, 3.84, 4.69], [9.72, 7.07, 3.91], [7.55, 8.4, 9.21], [1.59, 2.04, 4.86], [6.58, 6.22, 7.27], [4.45, 6.09, 8.38], [1.44, 0.48, 9.41]], "Li": [[2.41, 7.14, 2.58], [9.43, 1.73, 6.52], [9.6, 1.19, 0.67], [0.45, 9.37, 5.6], [2.13, 8.14, 8.13], [6.35, 4.54, 4.52], [2.77, 3.78, 8.32], [7.23, 3.65, 7.9], [3.99, 0.84, 4.97], [5.93, 6.73, 0.2], [9.2, 7.42, 6.62]], "O": [[4.24, 8.79, 5.86], [2.28, 3.33, 1.7], [7.67, 2.06, 6.97], [2.15, 7.4, 9.98], [5.41, 7.78, 2.08], [1.41, 1.1, 8.08], [0.88, 1.72, 3.73], [6.24, 4.99, 6.41], [3.99, 4.98, 7.36], [0.66, 5.34, 5.76], [8.0, 6.19, 7.47], [8.63, 2.56, 3.58], [7.87, 7.16, 9.67], [9.38, 7.94, 4.81], [2.56, 9.65, 9.56], [0.8, 2.93, 5.82], [4.56, 4.08, 5.2], [1.02, 6.61, 3.81], [5.4, 1.37, 6.49], [4.0, 5.89, 9.7], [0.39, 8.71, 7.42], [2.69, 5.66, 1.53], [6.53, 3.35, 2.89], [9.91, 6.21, 8.88], [6.3, 8.9, 9.65], [3.44, 2.55, 9.88], [9.18, 0.63, 4.86], [3.35, 2.12, 7.3], [5.35, 2.53, 8.55], [7.56, 10.04, 1.13], [4.57, 7.15, 4.2], [9.34, 0.61, 2.43], [2.93, 2.56, 4.55], [2.53, 4.91, 4.33], [5.64, 2.97, 0.73], [1.85, 5.08, 9.4], [8.37, 3.34, 1.31], [4.39, 4.21, 2.36], [8.14, 4.71, 9.42], [5.17, 10.02, 1.36], [3.96, 7.35, 7.72], [6.64, 6.27, 3.5], [5.86, 6.03, 8.48], [4.3, 9.43, 3.57], [0.53, 4.14, 7.79], [1.93, 0.85, 5.78], [7.08, 0.01, 5.77], [7.45, 9.7, 3.5], [6.07, 7.41, 6.57], [8.97, 6.44, 2.91], [3.18, 8.64, 1.62], [0.14, 9.89, 9.53], [1.41, 1.53, 0.4], [7.37, 5.48, 1.45], [8.33, 9.12, 8.39]]}}, "density": {"method": "The volume that VASP's r²SCAN+rVV10 gave after the learned potential's quench.", "known_error": "It was 4% from the measured density (root mean square) in 45 oxide glasses and dense films.", "g_per_cm3": 2.13}, "thermal_conductivity": {"method": "Calculated by the harmonic theory of Allen and Feldman, in r²SCAN+rVV10 without spin, by our plane-wave PAW DFT code. That relaxed the cell's atoms again at its volume, to 0.003 eV/Å, and found its force constants by perturbation theory, at 500 eV and Γ. They were interpolated to 4×4×4 wavevectors, with the long-ranged forces of the Born charges. A mode's diffusivity sums its couplings to the others by the heat flux, and we gave that sum's delta function a Gaussian's standard deviation of 2 meV, which is four spacings of the lower half of the modes. The modes have Bose–Einstein statistics, and the structure is frozen at every temperature. Anharmonicity, the long free paths of sound waves, any electrons' heat and a film's interfaces are left out.", "known_error": "It usually reads low, and it failed its check on films. For about 55 bulk oxide glasses at room temperature, it gave a median 0.8 of the measured value, and 0.65 to 1.1 for eight in ten. About a quarter of those were measured as diffusivities, which we multiplied by our own heat capacities. For 19 oxide and nitride films the median was 0.8 too, but that range was 0.5 to 1.6, and it predicted the changes between one laboratory's films no better than assuming none. In–Zn and In–Ga–Zn oxides read 0.45 to 0.75, and no oxide of Hf or Zr could be checked. Other temperatures are nearly unchecked, and the cold values can be much lower still, as Si₃N₄'s was at 100 K.", "at_300_k_w_per_m_k": 0.81, "along_x_y_and_z_at_300_k_w_per_m_k": [0.886, 0.646, 0.897], "by_temperature_w_per_m_k": {"100 K": 0.362, "150 K": 0.506, "200 K": 0.626, "250 K": 0.727, "300 K": 0.81, "400 K": 0.939, "500 K": 1.03, "600 K": 1.09}}, "dielectric_response": {"method": "Perturbation theory in r²SCAN+rVV10 by our DFT code, on a shifted 2×2×2 mesh, with the ions' part from the harmonic modes at Γ. One soft mode can dominate that part in a cell.", "known_error": "These weren't themselves checked against measurements. In 356 oxide cells both constants were a median 2% above those of a method in VASP, whose static constant erred by about 25% against measured oxides. That one was 1.6 to 1.8 times too high for five of nine films with much La or Zr, and only 0.4 to 0.6 of the four highest measured constants, those of Nb₂O₅, SrTa₂O₆, LaLuO₃ and a bismuth borate.", "electronic_dielectric_constant": 2.36, "static_dielectric_constant": 5.68, "mean_born_charges_e": {"B": 2.23, "Li": 1.08, "O": -1.55}}, "run_times": ["r²SCAN+rVV10 relaxation, perturbation theory with a field and Allen–Feldman sums in our DFT code (99 atoms): 355 s on 16 vCPUs (AMD EPYC)."]}